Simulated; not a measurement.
{"formula": "BaAg4Sn", "space_group": "F-43m", "property": "Mössbauer parameters", "of": {"nucleus": "119Sn"}, "method": {"name": "r²SCAN", "program": "dft", "known_error": "In our tests its isomer shifts missed 27 measured ones by 0.12 mm/s on average, and its splittings were typically a quarter off, and too large for tin(II)."}, "notes": ["The parameters are for atoms at rest. Velocities are for the γ ray of 23.87 keV.", "The isomer shift is against CaSnO₃ or SnO₂, from the density at the nucleus by a straight line that is fitted to the measured shifts of 27 sites. How well it ranks similar crystals hasn't been tested.", "The values leave out spin–orbit coupling."], "caution": "The crystal's structure or ground state is in some doubt; see the notes after the results.", "values": {"sites": {"Sn": {"isomer_shift_mm_per_s": 2.28, "quadrupole_splitting_mm_per_s": 0}}}, "structure": {"cell": {"a": 8.166}, "sites": [["Ba", "4a", 0, 0, 0], ["Ag", "16e", 0.6246, 0.6246, 0.6246], ["Sn", "4c", 0.25, 0.25, 0.25]], "relaxed_in": "r²SCAN", "starting_structure": "a calculated one from the Alexandria database"}, "ground_state": {"method": "r²SCAN", "program": "dft", "energy_above_hull_meV_per_atom": 91, "magnetic_order": "none"}, "notes_on_the_results": {"notes": ["By Löwdin's projections, Sn's valence shell holds 1.55 s and 3.11 p electrons. These counts move charge from anions to cations, so they compare only between sites with like neighbours, and to about 0.03 electron. In a few test crystals an s electron was worth about +3.6 mm/s of shift, and a p electron −0.4.", "The remaining notes are on the crystal's structure and ground state.", "The ground state's bands, in r²SCAN, touch or overlap only slightly, and that functional can close a real gap."]}, "run_times": {"this_property": ["r²SCAN single point with electric field gradients (6 atoms, 9×9×9 k-mesh): 10 s on 4 vCPUs (AMD EPYC).", "r²SCAN single point (6 atoms, 9×9×9 k-mesh): 11 s on 4 vCPUs (AMD EPYC).", "Together these used 84 vCPU-seconds."]}}